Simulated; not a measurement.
{"material": "amorphous Hf₇₁Al₂₂Ti₇ oxide", "nominal_atomic_percent": {"Al": 7.61, "Hf": 24.57, "O": 65.4, "Ti": 2.42}, "how_its_cells_were_made": "The learned potential PET-MAD-S 1.6 cooled 6 melts of about 101 atoms (starting temperature 4200 to 4500 K) at 91 to 98 K/ps, with its pressure corrected to DFT's, to 45% of their starting temperature, and then to 300 K in a few ps. VASP, in r²SCAN+rVV10 without spin, then relaxed each glass's atoms and volume at 0 K. Springs kept the hot anions from pairing. So fast a quench leaves more disorder than a real glass has, and the composition may really crystallise or unmix.", "cell": "Number 2 of 6. One cell's values scatter about the glass's.", "atoms_in_the_cell": {"Al": 8, "Hf": 25, "O": 68, "Ti": 3}, "structure": {"method": "A learned potential's quench, last relaxed in r²SCAN+rVV10 by our DFT code.", "cubic_cell_side_angstrom": 10.776, "positions_angstrom": {"Al": [[3.99, 7.29, 9.56], [0.21, 2.58, 6.38], [6.12, 8.46, 10.71], [4.32, 5.52, 1.18], [8.61, 10.43, 10.43], [10.12, 8.33, 4.57], [1.72, 8.11, 6.15], [8.97, 2.3, 0.97]], "Hf": [[10.66, 10.05, 2.31], [7.08, 7.79, 5.51], [2.1, 7.48, 1.26], [8.36, 6.79, 8.8], [5.16, 4.34, 8.65], [9.72, 4.01, 8.67], [5.88, 2.24, 3.86], [10.2, 5.36, 5.47], [4.15, 10.69, 2.04], [5.96, 2.13, 0.32], [4.4, 10.53, 5.66], [7.07, 5.29, 0.38], [3.42, 1.34, 9.0], [0.86, 8.81, 9.16], [1.24, 4.36, 0.33], [8.96, 1.7, 4.04], [1.55, 0.32, 5.07], [7.25, 5.48, 3.51], [0.4, 1.28, 9.83], [3.88, 5.79, 4.44], [2.13, 5.33, 7.76], [9.55, 7.33, 0.97], [0.8, 3.17, 3.4], [6.72, 1.86, 7.2], [7.28, 9.99, 2.67]], "O": [[3.34, 6.29, 2.53], [10.75, 2.19, 8.1], [7.78, 0.02, 7.54], [1.73, 7.34, 7.81], [9.74, 2.9, 2.49], [5.17, 4.17, 0.05], [5.76, 9.56, 1.31], [8.41, 5.89, 1.95], [7.37, 7.97, 7.55], [9.17, 5.61, 7.46], [2.95, 4.76, 5.98], [8.11, 2.96, 8.06], [5.17, 0.21, 7.71], [2.66, 9.64, 6.1], [1.96, 3.42, 1.91], [7.19, 8.28, 3.61], [5.05, 1.66, 5.63], [2.98, 1.25, 6.84], [0.24, 7.2, 5.59], [2.97, 7.23, 5.26], [4.3, 0.7, 0.01], [0.7, 9.44, 4.28], [10.21, 3.05, 10.56], [8.52, 6.34, 4.89], [5.82, 6.28, 4.88], [4.36, 3.64, 4.31], [3.27, 3.44, 8.09], [1.63, 2.49, 5.24], [3.97, 5.97, 8.44], [7.56, 7.34, 0.02], [7.47, 1.53, 5.35], [0.47, 4.32, 6.89], [0.62, 5.05, 3.95], [3.19, 0.4, 3.95], [2.77, 9.28, 1.95], [0.84, 4.9, 9.22], [4.97, 6.99, 0.26], [0.51, 1.03, 3.36], [7.35, 3.61, 3.91], [4.96, 1.93, 2.07], [9.09, 10.46, 3.55], [2.84, 5.55, 0.19], [7.8, 1.18, 10.76], [0.34, 9.33, 7.2], [5.7, 9.09, 6.12], [7.54, 3.42, 0.82], [2.51, 8.02, 10.14], [10.33, 0.83, 5.93], [1.86, 10.7, 9.25], [0.48, 6.14, 1.08], [9.86, 3.23, 5.14], [8.72, 9.42, 1.15], [0.49, 8.79, 0.72], [8.96, 5.29, 10.14], [8.92, 9.02, 5.72], [7.19, 9.61, 9.74], [10.04, 8.02, 2.84], [5.57, 10.66, 3.71], [9.92, 10.41, 9.15], [9.96, 7.73, 9.59], [10.18, 0.71, 0.8], [5.48, 2.29, 9.1], [5.8, 5.37, 2.15], [7.49, 1.35, 2.61], [5.09, 8.58, 9.15], [6.67, 5.55, 9.08], [5.57, 3.65, 6.85], [2.06, 2.39, 10.13]], "Ti": [[6.32, 9.55, 8.05], [9.55, 10.27, 7.0], [3.68, 2.99, 6.11]]}}, "density": {"method": "The volume that VASP's r²SCAN+rVV10 gave after the learned potential's quench.", "known_error": "It was 4% from the measured density (root mean square) in 45 oxide glasses and dense films.", "g_per_cm3": 7.84}, "thermal_conductivity": {"method": "Calculated by the harmonic theory of Allen and Feldman, in r²SCAN+rVV10 without spin, by our plane-wave PAW DFT code. That relaxed the cell's atoms again at its volume, to 0.003 eV/Å, and found its force constants by perturbation theory, at 500 eV and Γ. They were interpolated to 4×4×4 wavevectors, with the long-ranged forces of the Born charges. A mode's diffusivity sums its couplings to the others by the heat flux, and we gave that sum's delta function a Gaussian's standard deviation of 1.2 meV, which is four spacings of the lower half of the modes. The modes have Bose–Einstein statistics, and the structure is frozen at every temperature. Anharmonicity, the long free paths of sound waves, any electrons' heat and a film's interfaces are left out.", "known_error": "It usually reads low, and it failed its check on films. For about 55 bulk oxide glasses at room temperature, it gave a median 0.8 of the measured value, and 0.65 to 1.1 for eight in ten. About a quarter of those were measured as diffusivities, which we multiplied by our own heat capacities. For 19 oxide and nitride films the median was 0.8 too, but that range was 0.5 to 1.6, and it predicted the changes between one laboratory's films no better than assuming none. In–Zn and In–Ga–Zn oxides read 0.45 to 0.75, and no oxide of Hf or Zr could be checked. Other temperatures are nearly unchecked, and the cold values can be much lower still, as Si₃N₄'s was at 100 K.", "cautions": ["Some of these results are doubtful; see the notes after them."], "at_300_k_w_per_m_k": 0.865, "along_x_y_and_z_at_300_k_w_per_m_k": [0.887, 0.847, 0.861], "by_temperature_w_per_m_k": {"100 K": 0.398, "150 K": 0.565, "200 K": 0.696, "250 K": 0.794, "300 K": 0.865, "400 K": 0.957, "500 K": 1.01, "600 K": 1.04}, "notes_on_the_results": {"cautions": ["In this cell, some interpolated modes away from Γ are imaginary, and are left out."]}}, "dielectric_response": {"method": "Perturbation theory in r²SCAN+rVV10 by our DFT code, on a shifted 2×2×2 mesh, with the ions' part from the harmonic modes at Γ. One soft mode can dominate that part in a cell.", "known_error": "These weren't themselves checked against measurements. In 356 oxide cells both constants were a median 2% above those of a method in VASP, whose static constant erred by about 25% against measured oxides. That one was 1.6 to 1.8 times too high for five of nine films with much La or Zr, and only 0.4 to 0.6 of the four highest measured constants, those of Nb₂O₅, SrTa₂O₆, LaLuO₃ and a bismuth borate.", "electronic_dielectric_constant": 4.15, "static_dielectric_constant": 17.6, "mean_born_charges_e": {"Al": 3.16, "Hf": 4.94, "O": -2.39, "Ti": 4.65}}, "run_times": ["r²SCAN+rVV10 relaxation, perturbation theory with a field and Allen–Feldman sums in our DFT code (104 atoms): 970 s on 16 vCPUs (AMD EPYC)."]}